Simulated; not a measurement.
{"formula": "La3CuGa10", "space_group": "Pmmm", "property": "plasma frequency and Fermi velocity", "method": {"name": "r²SCAN", "program": "The DFT code and BoltzTraP2 26.3.1", "known_error": "In our tests on 28 metals, its plasma frequencies missed the measured ones by 13% in the median and were mostly too high, most of all in the magnets Fe and FeSn, at 1.7 and 2.6 times the measured."}, "notes": ["BoltzTraP2 interpolated the bands from 2240 irreducible k-points. The sums over the Fermi surface are at 300 K, without spin–orbit coupling. The plasma frequency is Drude's, unscreened. All electrons are taken to have one mean free path λ, which isn't calculated. Correlations that make electrons heavier are left out."], "structure": {"cell": {"a": 4.329, "b": 4.448, "c": 15.089}, "sites": [["La", "1a", 0, 0, 0], ["La", "2s", 0.5, 0, 0.2526], ["Cu", "1d", 0.5, 0, 0.5], ["Ga", "2q", 0, 0, 0.4144], ["Ga", "2r", 0, 0.5, 0.1601], ["Ga", "2r", 0, 0.5, 0.3222], ["Ga", "2t", 0.5, 0.5, 0.082], ["Ga", "2t", 0.5, 0.5, 0.4158]], "relaxed_in": "r²SCAN", "starting_structure": "a calculated one, made by putting other elements into a structure from the Materials Project or the Crystallography Open Database and relaxing it with the learned potential PET-OMat"}, "values": {"plasma_frequency_eV": 3.32, "rms_fermi_velocity_1e5_m_per_s": 5.44, "resistivity_times_mean_free_path_1e-16_ohm_m2": 26.2, "lowest_plasma_frequency_eV": 2.07, "highest_plasma_frequency_eV": 3.89, "resistivity_times_mean_free_path_along_best_axis_1e-16_ohm_m2": 20.0, "resistivity_times_mean_free_path_along_worst_axis_1e-16_ohm_m2": 63.6}, "ground_state": {"method": "r²SCAN", "program": "dft", "energy_above_hull_meV_per_atom": 3, "magnetic_order": "none"}, "notes_on_the_results": {"notes": ["The plasma frequency is 3.89 eV along b, 3.69 along a and 2.07 along c, with a root mean square of 3.32. On their own k-mesh, these sums have 0.30 states per eV and atom at the Fermi level.", "The resistivity times λ is 20.0 × 10⁻¹⁶ Ω m² along b, 20.5 along a and 63.6 along c, with a harmonic mean of 26.2."]}, "run_times": {"this_property": ["r²SCAN single point with band energies, 10 runs (14 atoms, 168 k-points): from 12 s (bands at 66 k-points) to 60 s (bands at 1,120 k-points) on 16 vCPUs (AMD EPYC), summing to 5.6 min.", "BoltzTraP2, band interpolation and Boltzmann transport, 5 runs (14 atoms, 6 bands): from 2 s (66 irreducible k-points) to 34 s (2,240 irreducible k-points) on 4 vCPUs, summing to 50 s.", "Together these used 93 vCPU-minutes."]}}